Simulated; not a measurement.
{"step": "SiH(CH3)2* → Si(CH3)2* + H*", "face": "Pt(111)", "about": "Part of a network of reactions for the thermal atomic layer deposition of Pt on itself. The slab was cut from the crystal at rev-vdW-DF2's lattice (a = 3.954 Å), and is 6.8 Å thick, with its lowest 50% of atoms held. In rev-vdW-DF2's tests of this slab with Cl, CO and an adatom, a finer k-mesh than the energies' moved an energy of adsorption by up to 0.02 eV (1.5%), a wider cell (where the site was the same) by 0.03 eV (1.7%), and more held layers by 0.04 eV (2.7%), where the percentages are of those energies' mean size.", "method": "Plane-wave PAW DFT in our DFT code. rev-vdW-DF2 made the structures and vibrations, from starts that learned potentials proposed, and r²SCAN+rVV10, optB88-vdW and RPBE are single points on those structures. optB88-vdW is close kin to rev-vdW-DF2, so their agreement shows little, and RPBE has no dispersion, so it binds large fragments too weakly. A star marks what is adsorbed. Each fragment is alone in its cell on a clean face, where a film that grows is crowded and rough. Energies are electronic, with no zero-point energy unless they say so. The slab is Pt76, with its lowest 38 atoms held, in a cell of 1.29 nm² by 25 Å, with a dipole correction. Its k-mesh is 2×2 shifted for structures and 3×3 shifted for energies, which are extrapolated from a Gaussian smearing of 0.2 eV. Each energy had a search for lower electronic states. rev-vdW-DF2's also tested for a magnet, and the other methods have spin only where it found one. Wavenumbers are with the slab held still, so by the reduced mass the stretch of a bond to one of its atoms is too low, by up to about half where that atom is much the lighter. Reactants and products are each at their lowest found, and apart, from runs that aren't among those timed here. Atoms count as bonded within 1.22 times the sum of their covalent radii plus 0.1 Å, and hollows of different stacking aren't told apart.", "search": "The learned potential PET-MAD began 18 scans and 40 guesses with the bonds half made, and refined the lowest, which it also tried at 24 other places. Another learned potential climbed from 32 copies of the lowest tops. DFT tried 2 of the lowest paths, and a lower one may exist. Moves between sites and conformers are taken to be faster than the step. One calculator jumped between all these structures, which is the likely cause of any warning on its trajectory's energy.", "known_errors": ["Against 15 barriers of small molecules on Ru, Rh, Ir and NiAl, derived from measurements (three are those of functionals that match molecular beams, one of them RPBE), the mean absolute error was 0.41 eV (46% of the mean size) in rev-vdW-DF2, 0.50 (55%) in r²SCAN+rVV10, 0.35 (39%) in optB88-vdW and 0.16 (18%) in RPBE. On average rev-vdW-DF2 put the 7 from the gas 0.56 eV (77%) too low, the 5 splittings on the surface 0.29 eV (31%) too low and the 3 recombinations 0.28 eV (22%) too high. In rev-vdW-DF2, 29 differences between them of over 0.2 eV (0.87 on average) were 58% off, and 86% had the right sign. So rev-vdW-DF2 missed our pass mark (0.2 eV and 25%, with differences under 50% off and 85% right in sign). RPBE met it. Trends between faces are barely tested. No measured case had a halogen, a precursor or a large ligand, or was on Mo or a silicide.", "A random 162 steps were searched again on PET-MAD alone, about three times as hard and from another seed. In rev-vdW-DF2 its top was over 0.1 eV lower (about 14% of a typical barrier) in 24, and that much higher in 11. Only 10 of the lower ones were converged saddles that lead to the products, and those were at most 0.5 eV lower.", "As a test of the program alone, VASP made r²SCAN+rVV10 single points on the same structures for 1099 steps of smaller fragments without spin. Its barriers differed from our DFT code's by a mean 0.004 eV (0.6% of their mean size), and by at most 0.03."], "outcome": "In DFT a rough band between a minimum of the reactants and one of the products showed no saddle above both, so the top is the highest minimum on it.", "top_above_the_reactants_eV": {"rev-vdW-DF2": 0.0, "r²SCAN+rVV10": 0.01, "optB88-vdW": -0.01, "RPBE": -0.01, "range": "0.02 eV, of values near zero (0.02 eV without RPBE)"}, "reaction_energy_eV": {"rev-vdW-DF2": -1.12, "r²SCAN+rVV10": -1.3, "optB88-vdW": -0.96, "RPBE": -0.99, "range": "0.34 eV, 31% of their mean size (0.34 eV without RPBE)", "signs": "agree"}, "rates": {"about": "By transition-state theory, at kT/h over the highest in free energy of the top and the two sides, with no tunnelling, diffusion or count of equivalent paths. Where two fragments meet, a constant is per site, and is to be multiplied by both coverages. The adsorbate's atoms vibrate harmonically on a rigid slab, with imaginary modes and those under 50 cm⁻¹ raised to that, which understates the entropy of what is loosely bound.", "°C": [200, 300, 400], "forward": {"rev-vdW-DF2_zero_point_change_to_the_top_eV": 0.0, "rev-vdW-DF2_prefactor_over_the_top_at_300_°C_per_s": "1.1e+13", "log10_rate_constant_per_s": {"rev-vdW-DF2": [12.9, 13.0, 13.1], "r²SCAN+rVV10": [12.8, 12.9, 13.0], "optB88-vdW": [13.0, 13.1, 13.1], "RPBE": [13.0, 13.1, 13.1], "range": [0.2, 0.2, 0.1], "range_without_RPBE": [0.2, 0.2, 0.1]}}, "backward": {"rev-vdW-DF2_zero_point_change_to_the_top_eV": 0.08, "rev-vdW-DF2_prefactor_over_the_top_at_300_°C_per_s": "2.0e+13", "log10_rate_constant_per_s": {"rev-vdW-DF2": [0.4, 2.7, 4.3], "r²SCAN+rVV10": [-1.6, 1.0, 2.9], "optB88-vdW": [2.1, 4.1, 5.5], "RPBE": [1.9, 3.9, 5.4], "range": [3.7, 3.1, 2.6], "range_without_RPBE": [3.7, 3.1, 2.6]}}}, "in_rev-vdW-DF2": {"apart": {"SiH(CH3)2*": "Si to 1 Pt", "Si(CH3)2*": "Si to 2 Pt", "H*": "H to 3 Pt"}, "along_the_path": {"before": {"eV_against_the_top_on_the_structures_mesh": 0.0, "parting_Si5–H6_Å": 1.5, "bonded": "Si to 1 Pt"}, "top": {"eV_against_the_top_on_the_structures_mesh": 0.0, "parting_Si5–H6_Å": 1.5, "bonded": "Si to 1 Pt"}, "after": {"eV_against_the_top_on_the_structures_mesh": -1.04, "parting_Si5–H6_Å": 3.08, "bonded": "Si to 2 Pt; H to 2 Pt"}}, "at_the_top": {"bonds_to_the_slab_Å": {"Si5–Pt(s)": [2.36]}, "own_bonds_Å": {"C1–Si5": 1.88, "Si5–H6": 1.5, "Si5–C7": 1.88}, "bader_charge_e": 0.6, "bader_charges_e": {"C1": -0.71, "Si5": 2.56, "C7": -0.71}, "work_function_eV": {"clean": 5.95, "with_it": 5.51}, "d_band_centre_of_the_bonded_atoms_when_clean_eV": -2.18, "largest_move_of_a_slab_atom_Å": 0.17, "wavenumbers_cm-1": "27 36 49 153 164 186 196 213 291 594 624 635 666 725 814 841 863 1220 1227 1380 1383 1388 1396 2078 2916 2920 2991 2993 3002 3003", "structure_Å": "C1 0.00 0.00 3.25; H2 -1.05 -0.04 2.91; H3 0.01 -0.08 4.35; H4 0.41 0.98 2.97; Si5 1.03 -1.40 2.53; H6 0.39 -2.71 2.90; C7 2.77 -1.36 3.25; H8 3.28 -0.42 2.99; H9 2.70 -1.43 4.35; H10 3.38 -2.20 2.89; Pt(s) 1.08 -1.30 0.17"}}, "run_times": ["a search for a fragment's poses with the learned potential PET-MAD (86 atoms): 521 s on 16 vCPUs (Intel Xeon).", "a search for a step's saddles with the learned potential PET-MAD (86 atoms): 1,317 s on 16 vCPUs (Intel Xeon).", "rev-vdW-DF2 search for a saddle and its ends in our DFT code, with the learned potential PET-MAD choosing the steps (86 atoms): 3,341 s on 16 vCPUs (AMD EPYC).", "rev-vdW-DF2 relaxation of a slab in our DFT code (76 atoms): 85 s on 16 vCPUs (Intel Xeon).", "rev-vdW-DF2 single point on a slab in our DFT code, with a search for lower electronic states, 3 runs (76 to 86 atoms): 26 to 687 s each on 16 vCPUs (AMD EPYC, Intel Xeon).", "r²SCAN+rVV10 single point on a slab in our DFT code, with a search for lower electronic states, 2 runs (76 to 86 atoms): 201 to 279 s each on 16 vCPUs (AMD EPYC).", "optB88-vdW single point on a slab in our DFT code, with a search for lower electronic states, 2 runs (76 to 86 atoms): 106 to 217 s each on 16 vCPUs (AMD EPYC, Intel Xeon).", "RPBE single point on a slab in our DFT code, with a search for lower electronic states, 2 runs (76 to 86 atoms): 88 to 170 s each on 16 vCPUs (Intel Xeon).", "searches for saddles and their ends with a learned potential, and not DFT (86 atoms): 10 s on one shared H100.", "rev-vdW-DF2 force constants of an adsorbate by finite differences in our DFT code, 2 runs (86 atoms): 1,217 to 1,222 s each on 16 vCPUs (AMD EPYC, Intel Xeon)."]}